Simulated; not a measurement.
{"material": "amorphous SiO₂/largely crystalline HfO₂ with an oxide layer of 75% Po and 25% Ta", "family": "dipole layers between amorphous silica and largely crystalline hafnia", "design": {"dopant": "Po", "codopant": "Ta", "share": 25}, "added_cations_1e14_per_cm2": {"Po": 5.44, "Ta": 1.81}, "method": "Learned potentials made this structure. NEP89 quenched the two films, and PET-MAD relaxed them, and then, with every mass set to 25 u, melted the middle of the stack at 5000 K, held it at 3200 K for 4.5 ps, cooled it to 1400 K in 9 ps and then to 100 K, and relaxed it. r²SCAN at 500 eV (PAW, Γ point, dipole correction) then relaxed it for up to 12 steps, towards 0.12 eV/Å. Atoms tagged 0 stayed where the potentials put them, and those tagged 2 moved as one body. The undoped stacks' and crystalline oxides' values were calculated beforehand in the DFT code, with the same PAW files. A threshold shift is the vacuum step of a blank, which is the same stack with a layer of HfO₂, less this stack's.", "check_against_measurements": "This method missed its check: for six elements, differences between mean shifts were 0.32 V off, where 0.25 was allowed and predicting no change gives 0.44. That supports a large change's direction, and not its size. The other quantities are unchecked. No measured shift was compared for Po.", "limits": "There is no silicon channel, gate metal or fixed charge, and the layer was put at the interface by hand. The potentials have no explicit long-range electrostatics. PET-MAD's energies favour large dipoles more than r²SCAN's do, so it probably exaggerates differences between layers. The slab's free faces can set its gap. The melt's height is fixed by an assumed volume for each oxide, which the added thickness mostly repeats.", "note": "This is one small glass. Its step scatters from glass to glass by 0.6 to 1.2 V, depending on the layer, so only the mean of many is a prediction. A state's shares are as the DFT code divides it among the atoms, and another division would give other shares.", "zero_of_the_shifts": "The blank only adds HfO₂ to HfO₂, which should shift nothing, yet its vacuum step lies 0.26 ± 0.05 V from that of the stack with no layer, for an unknown cause. So the zero of these shifts is unsure by about that much, and those from the blank were mostly more negative than the measured ones.", "threshold_shift_of_all_cells_V": {"mean": -0.857, "standard_error": 0.063, "cells": 126, "mean_from_the_stack_with_no_layer": -0.587}, "r2SCAN": {"vacuum_step_hafnia_less_silica_eV": -1.444, "slab_gap_eV": 2.978, "highest_filled_state_shares": {"O": 0.93, "Si": 0.01, "Hf": 0.03, "Ta": 0.0, "Po": 0.03}, "lowest_empty_state_shares": {"O": 0.46, "Si": 0.01, "Hf": 0.04, "Ta": 0.01, "Po": 0.47}, "threshold_shift_V": -0.217, "largest_force_left_eV_per_angstrom": 0.073, "dopants": {"Po": {"effective_coordination_number": 3.84, "oxygen_bond_angstrom": 2.094, "share_of_its_oxygens_on_Si": 0.3, "share_of_its_oxygens_on_Hf": 0.45}, "Ta": {"effective_coordination_number": 5.05, "oxygen_bond_angstrom": 1.929, "share_of_its_oxygens_on_Si": 0.09, "share_of_its_oxygens_on_Hf": 0.73}}, "Si_O_Si_bridges": 44, "oxygens_on_one_Si": 8, "O_O_bonds": 0}, "structure_from_the_learned_potentials": {"cell_angstrom": [10.5, 10.5, 30.0], "elements": "O O O O O O Si O O O O Si O Si O O O O O O Si Si O O O Si O O Si Si O O Si O O O Si Si O O O Si O Si O Si O O O O O Si Si Si O O Si Si O Si O Si O Si O O O Si O O O Si O Hf Hf O O Hf O Hf Hf O O Hf O O Hf O O O O O Hf Hf Hf O O O O O O Hf O Hf O O O Hf O Hf O Hf Hf Hf O O Hf O O O O O O Hf O O O O O O O O Hf O O O Hf Hf O O Hf Hf O O O O Ta Po O Po Ta O O O O Po O Po O O O O O O Po Po O O O", "tags": "0111001010010010101010111001010000101100101101000110011100100100110111011222112211222222211111112221222212221112211111212111122211211221212221111111111111111111111111111", "positions_angstrom": [[5.513, 0.102, 5.698], [9.782, 0.539, 9.957], [3.888, 7.177, 15.776], [6.104, 7.141, 10.578], [1.048, 9.253, 6.462], [4.401, 6.578, 8.586], [4.343, 3.468, 9.879], [0.268, 1.223, 5.657], [5.147, 0.184, 12.435], [9.171, 1.807, 7.643], [7.974, 6.078, 5.529], [4.208, 1.488, 12.204], [6.774, 4.021, 6.507], [9.333, 6.546, 8.271], [0.172, 0.694, 12.412], [2.059, 8.61, 8.775], [7.551, 1.259, 12.318], [5.366, 3.629, 8.589], [9.415, 6.66, 9.877], [2.837, 3.448, 9.149], [5.058, 7.737, 9.512], [8.251, 4.642, 6.308], [7.287, 6.898, 17.202], [8.131, 6.839, 12.181], [4.697, 2.579, 13.305], [6.03, 10.327, 8.712], [4.247, 4.987, 6.544], [6.531, 0.205, 10.16], [10.263, 1.562, 8.796], [2.463, 8.699, 10.312], [8.074, 7.434, 7.716], [4.642, 2.486, 6.29], [9.298, 1.867, 6.023], [9.106, 3.44, 5.586], [9.813, 8.805, 11.37], [2.879, 0.58, 6.197], [6.632, 0.095, 11.755], [1.597, 6.066, 11.84], [4.71, 0.629, 8.172], [7.489, 8.835, 5.602], [2.794, 0.919, 12.721], [4.408, 0.924, 6.582], [2.13, 7.464, 11.266], [1.397, 1.721, 12.686], [7.22, 0.104, 7.659], [0.01, 1.741, 15.076], [5.75, 8.758, 8.475], [9.016, 5.047, 7.697], [2.831, 7.26, 6.641], [1.604, 2.8, 11.52], [1.625, 9.973, 10.791], [1.318, 0.357, 6.578], [1.547, 7.996, 7.368], [1.529, 3.582, 10.106], [2.361, 5.601, 13.184], [4.544, 4.562, 11.034], [7.268, 7.373, 6.282], [4.265, 6.544, 6.964], [7.049, 9.097, 12.17], [5.257, 3.793, 6.976], [1.049, 0.831, 8.114], [6.674, 7.536, 12.03], [5.643, 7.14, 6.322], [7.098, 10.354, 6.047], [4.38, 2.005, 10.684], [4.075, 8.734, 10.365], [0.276, 7.023, 7.651], [0.054, 10.224, 11.129], [7.806, 1.81, 19.267], [0.217, 3.011, 9.361], [8.124, 0.929, 5.385], [9.493, 7.214, 11.393], [6.197, 0.01, 17.754], [0.307, 1.975, 24.184], [0.308, 7.23, 24.182], [5.56, 3.128, 24.606], [4.024, 8.826, 18.259], [7.124, 3.74, 19.926], [9.061, 8.379, 24.607], [9.058, 9.815, 23.079], [0.54, 0.389, 20.176], [9.517, 7.995, 18.058], [2.052, 8.377, 24.609], [7.307, 7.231, 24.188], [7.307, 0.725, 22.598], [3.807, 0.725, 22.596], [2.058, 4.564, 23.086], [5.558, 8.379, 24.615], [9.058, 5.937, 24.556], [5.539, 9.769, 21.05], [6.976, 4.048, 13.587], [3.803, 0.51, 19.428], [7.188, 0.381, 20.469], [0.064, 9.338, 16.783], [4.481, 4.003, 17.322], [3.691, 3.604, 19.368], [7.311, 3.452, 22.791], [3.808, 5.977, 22.601], [0.311, 5.968, 22.603], [7.364, 8.875, 19.537], [0.309, 3.442, 22.793], [3.807, 7.228, 24.187], [5.555, 0.687, 24.553], [2.056, 9.812, 23.077], [4.104, 2.029, 17.122], [0.307, 8.692, 22.784], [2.06, 5.935, 24.557], [5.559, 4.568, 23.081], [2.663, 7.235, 19.891], [3.79, 2.111, 20.65], [7.782, 5.996, 19.727], [5.557, 9.816, 23.083], [9.061, 4.566, 23.085], [6.955, 7.354, 20.804], [6.32, 8.695, 15.548], [9.045, 4.019, 20.992], [3.772, 5.531, 20.326], [5.864, 2.068, 20.7], [2.056, 3.124, 24.614], [9.128, 10.301, 20.919], [3.808, 3.45, 22.796], [5.762, 7.058, 13.277], [4.08, 5.853, 18.239], [3.75, 8.924, 20.278], [1.014, 7.696, 15.686], [9.056, 0.685, 24.551], [3.808, 8.699, 22.798], [0.307, 0.718, 22.599], [1.752, 2.006, 20.742], [10.407, 2.536, 16.481], [7.306, 5.978, 22.603], [1.008, 9.983, 18.416], [9.19, 5.99, 18.209], [9.058, 3.127, 24.611], [5.556, 5.937, 24.555], [9.149, 2.043, 14.227], [7.308, 1.981, 24.18], [0.391, 3.74, 20.246], [7.307, 8.699, 22.796], [2.056, 0.682, 24.549], [3.806, 1.977, 24.182], [7.627, 9.014, 17.499], [5.592, 4.714, 21.001], [5.074, 7.259, 20.562], [2.17, 5.229, 16.526], [1.409, 5.128, 10.541], [4.391, 0.262, 17.567], [4.519, 8.664, 14.617], [4.914, 4.386, 15.433], [2.721, 7.204, 17.592], [8.907, 2.201, 17.646], [3.771, 10.094, 15.9], [8.793, 8.614, 15.653], [2.087, 4.65, 21.052], [0.062, 6.42, 12.324], [0.91, 5.748, 15.062], [6.131, 4.019, 18.263], [4.922, 4.642, 13.353], [9.434, 5.763, 16.116], [8.665, 3.963, 18.307], [0.359, 5.275, 18.979], [1.134, 2.445, 14.109], [2.061, 9.748, 21.01], [7.554, 2.334, 16.397], [7.778, 6.905, 15.241], [7.145, 2.108, 14.275], [0.413, 0.213, 15.378], [10.383, 2.06, 19.164], [8.956, 0.078, 17.428]]}, "structure_after_r2SCAN": {"cell_angstrom": [10.5, 10.5, 30.0], "elements": "O O O O O O Si O O O O Si O Si O O O O O O Si Si O O O Si O O Si Si O O Si O O O Si Si O O O Si O Si O Si O O O O O Si Si Si O O Si Si O Si O Si O Si O O O Si O O O Si O Hf Hf O O Hf O Hf Hf O O Hf O O Hf O O O O O Hf Hf Hf O O O O O O Hf O Hf O O O Hf O Hf O Hf Hf Hf O O Hf O O O O O O Hf O O O O O O O O Hf O O O Hf Hf O O Hf Hf O O O O Ta Po O Po Ta O O O O Po O Po O O O O O O Po Po O O O", "tags": "0111001010010010101010111001010000101100101101000110011100100100110111011222112211222222211111112221222212221112211111212111122211211221212221111111111111111111111111111", "positions_angstrom": [[5.513, 0.102, 5.698], [9.787, 0.548, 9.968], [3.566, 7.467, 15.656], [6.104, 7.158, 10.566], [1.048, 9.253, 6.462], [4.401, 6.578, 8.586], [4.337, 3.509, 9.866], [0.268, 1.223, 5.657], [5.236, 0.382, 12.533], [9.171, 1.807, 7.643], [7.974, 6.078, 5.529], [4.206, 1.611, 12.24], [6.774, 4.021, 6.507], [9.333, 6.546, 8.271], [0.19, 0.734, 12.434], [2.059, 8.61, 8.775], [7.675, 1.293, 12.261], [5.366, 3.629, 8.589], [9.386, 6.702, 9.881], [2.837, 3.448, 9.149], [5.049, 7.743, 9.504], [8.251, 4.642, 6.308], [7.041, 7.141, 17.104], [8.088, 6.918, 12.209], [4.568, 2.772, 13.308], [6.03, 10.327, 8.712], [4.247, 4.987, 6.544], [6.488, 0.232, 10.166], [10.263, 1.562, 8.796], [2.452, 8.7, 10.311], [8.074, 7.434, 7.716], [4.642, 2.486, 6.29], [9.298, 1.867, 6.023], [9.106, 3.44, 5.586], [9.788, 8.848, 11.411], [2.879, 0.58, 6.197], [6.669, 0.18, 11.754], [1.545, 6.069, 11.824], [4.71, 0.629, 8.172], [7.489, 8.835, 5.602], [2.823, 0.935, 12.747], [4.408, 0.924, 6.582], [2.112, 7.457, 11.255], [1.424, 1.751, 12.708], [7.22, 0.104, 7.659], [-0.138, 2.075, 14.98], [5.75, 8.758, 8.475], [9.016, 5.047, 7.697], [2.831, 7.26, 6.641], [1.659, 2.797, 11.513], [1.619, 9.967, 10.821], [1.318, 0.357, 6.578], [1.547, 7.996, 7.368], [1.527, 3.578, 10.102], [2.286, 5.607, 13.172], [4.484, 4.638, 10.99], [7.268, 7.373, 6.282], [4.265, 6.544, 6.964], [7.006, 9.162, 12.166], [5.257, 3.793, 6.976], [1.049, 0.831, 8.114], [6.628, 7.607, 12.016], [5.643, 7.14, 6.322], [7.098, 10.354, 6.047], [4.409, 2.071, 10.709], [4.067, 8.73, 10.38], [0.276, 7.023, 7.651], [0.052, 10.254, 11.155], [7.541, 2.119, 19.148], [0.215, 3.005, 9.37], [8.124, 0.929, 5.385], [9.448, 7.26, 11.395], [5.904, 0.328, 17.655], [0.015, 2.285, 24.07], [0.015, 7.54, 24.068], [5.268, 3.438, 24.492], [3.734, 9.135, 18.135], [6.834, 4.028, 19.794], [8.769, 8.69, 24.493], [8.766, 10.125, 22.964], [0.257, 0.687, 20.074], [9.241, 8.269, 17.959], [1.76, 8.688, 24.494], [7.015, 7.541, 24.073], [7.015, 1.036, 22.484], [3.514, 1.036, 22.481], [1.765, 4.874, 22.971], [5.266, 8.689, 24.501], [8.766, 6.247, 24.442], [5.247, 10.102, 20.93], [6.835, 4.346, 13.467], [3.51, 0.823, 19.306], [6.908, 0.692, 20.354], [-0.224, 9.61, 16.699], [4.16, 4.306, 17.211], [3.38, 3.916, 19.271], [7.019, 3.762, 22.677], [3.515, 6.287, 22.486], [0.018, 6.279, 22.489], [7.07, 9.162, 19.432], [0.017, 3.753, 22.679], [3.515, 7.538, 24.073], [5.262, 0.998, 24.438], [1.764, 10.123, 22.963], [3.769, 2.327, 16.999], [0.015, 9.003, 22.67], [1.768, 6.246, 24.443], [5.267, 4.878, 22.967], [2.393, 7.549, 19.79], [3.506, 2.418, 20.547], [7.492, 6.276, 19.614], [5.265, 10.126, 22.969], [8.769, 4.876, 22.97], [6.681, 7.634, 20.705], [6.047, 8.93, 15.492], [8.766, 4.31, 20.862], [3.497, 5.841, 20.24], [5.582, 2.37, 20.572], [1.763, 3.435, 24.499], [8.848, 10.609, 20.792], [3.516, 3.761, 22.682], [5.658, 7.181, 13.238], [3.896, 6.178, 18.164], [3.47, 9.254, 20.179], [0.785, 7.975, 15.667], [8.764, 0.995, 24.437], [3.516, 9.009, 22.684], [0.015, 1.029, 22.485], [1.474, 2.298, 20.647], [10.22, 2.837, 16.404], [7.014, 6.288, 22.489], [0.757, 10.268, 18.296], [8.93, 6.266, 18.131], [8.766, 3.437, 24.496], [5.263, 6.247, 24.441], [9.161, 2.671, 14.023], [7.016, 2.292, 24.066], [0.129, 4.025, 20.171], [7.014, 9.01, 22.682], [1.764, 0.993, 24.435], [3.514, 2.288, 24.067], [7.328, 9.306, 17.411], [5.311, 5.019, 20.88], [4.799, 7.584, 20.486], [1.927, 5.458, 16.537], [1.357, 5.12, 10.536], [4.103, 0.572, 17.444], [4.286, 8.921, 14.536], [4.696, 4.702, 15.349], [2.499, 7.483, 17.542], [8.678, 2.479, 17.545], [3.541, 10.377, 15.744], [8.523, 8.902, 15.55], [1.804, 4.963, 20.944], [0.019, 6.455, 12.312], [0.716, 6.028, 15.065], [5.816, 4.23, 18.139], [4.756, 4.843, 13.282], [9.258, 6.035, 16.016], [8.357, 4.251, 18.133], [0.086, 5.558, 18.889], [1.173, 2.531, 14.106], [1.773, 10.053, 20.894], [7.415, 2.534, 16.182], [7.555, 7.182, 15.177], [7.173, 2.413, 14.064], [-0.021, 0.503, 15.285], [10.114, 2.358, 19.066], [8.656, 0.34, 17.391]]}, "run_times": ["melt and quench of 2 cells with the learned potential PET-MAD, 64 runs (169 atoms): 2,143 to 4,948 s each on 4 vCPUs (AMD EPYC, Intel Xeon).", "r²SCAN relaxation, 128 runs (169 atoms): 543 to 2,041 s each on 16 vCPUs (AMD EPYC, Intel Xeon).", "HSE06 single point, 4 runs (169 atoms): 779 to 1,603 s each on 16 vCPUs (AMD EPYC)."]}